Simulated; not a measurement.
{"formula": "Ba3CuNb2O9", "space_group": "C2/m", "property": "band gap and magnetic moments under pressure", "method": {"name": "r²SCAN, from cells of slightly less and more volume with the shape and atoms relaxed, at 0 K", "program": "dft", "known_error": "In our tests of r²SCAN on nine mostly stiff crystals without moments, the gap's dE/d ln V was on average 1.0 eV from the measured one and its dE/dP 7 meV per GPa, though a soft crystal's error per GPa can be many times that, and those tests say nothing of a magnet's slopes."}, "notes": ["The remaining notes are on the crystal's structure and ground state.", "r²SCAN can choose the wrong magnetic order, or give one to a crystal that really has none."], "caution": "Some of these results are doubtful; see the notes after them.", "structure": {"cell": {"a": 9.893, "b": 5.857, "c": 7.112, "beta": 92.64}, "sites": [["Ba", "2a", 0, 0, 0], ["Ba", "4i", 0.3359, 0, 0.3359], ["Cu", "2c", 0, 0, 0.5], ["Nb", "4i", 0.3295, 0, 0.8225], ["O", "2b", 0, 0.5, 0], ["O", "4e", 0.25, 0.25, 0], ["O", "4i", 0.1594, 0, 0.6723], ["O", "8j", 0.0937, 0.2628, 0.3227]], "relaxed_in": "r²SCAN", "starting_structure": "a calculated one from the Alexandria database"}, "values": {"gap_slope_with_pressure_meV_per_GPa": -7.6, "gap_slope_with_log_volume_eV": 1.07, "least_direct_gap_slope_with_log_volume_eV": 1.14, "log_moment_slope_with_log_volume": -0.07, "hydrostatic_bulk_modulus_GPa": 139}, "ground_state": {"method": "r²SCAN", "program": "dft", "energy_above_hull_meV_per_atom": 0, "band_gap_eV": 0.92, "magnetic_order": "antiferromagnetic"}, "notes_on_the_results": {"notes": ["With 2% less and more volume (steps of 0.02 in ln V), and the shape and atoms relaxed, in the same magnetic order, the pressure changes by +2.94 and −2.64 GPa, which is a bulk modulus of 139 GPa. Each 1% of volume changes a by 0.28%, b by 0.39% and c by 0.33%, and the angles too.", "The r²SCAN gap changes by −23 meV when squeezed and by +19 meV when stretched, so dE/d ln V is 1.07 eV and dE/dP is −7.6 meV per GPa.", "The least direct gap changes by −25 meV when squeezed and by +21 meV when stretched, so its dE/d ln V is 1.14 eV and its dE/dP is −8.2 meV per GPa.", "The integral of the spin density's size, which is 0.07 μB per atom, changes by +0.14% when squeezed and by −0.15% when stretched, so d ln m/d ln V is −0.07.", "In this method a strain lowers the structure's energy, so it is mechanically unstable, and these results are for it with its symmetry kept.", "The remaining notes are on the crystal's structure and ground state.", "The crystal's relaxation began in space group P-3m1 with 15 atoms in the primitive cell, and didn't keep that symmetry.", "Without a U, the gap in r²SCAN of a compound with moments on an open d shell can be several times too narrow."]}, "run_times": {"this_property": ["r²SCAN relaxation in a fixed cell, 7 runs (30 atoms, 108 k-points, spin-polarised): from 32 s (1 step) to 83 s (5 steps) on 16 vCPUs (AMD EPYC), summing to 7.6 min.", "r²SCAN single point with band energies, 3 runs (30 atoms, 108 k-points, bands at 54 k-points, spin-polarised): 38 to 46 s each on 16 vCPUs (AMD EPYC), summing to 2.1 min.", "Together these used 2.6 vCPU-hours."]}}